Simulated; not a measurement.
{"formula": "Cu2InGaO4", "space_group": "P-3m1", "property": "phonon spectrum", "method": {"name": "harmonic phonons by finite displacements in r²SCAN", "program": "Our DFT code for the forces and phonopy 4.13 for the interpolation, with our own scripts for the force constants and sums", "known_error": "In our tests of r²SCAN on insulators without moments, the highest optical frequency at Γ, without any longitudinal shift, was typically 1.3% from the measured one (91 crystals) and the entropy at 298 K 1.2% (62), with nine in ten within about 6 and 4%, but one soft polar mode was 30% too low."}, "notes": ["The force constants are from frozen waves at 8 distinct wavevectors, on a superlattice that is at least 12 Å across.", "The LO–TO splitting is from Born charges and ε∞ found by perturbation theory in our DFT code with r²SCAN.", "The sums over the modes are given whether or not the crystal survives to each temperature, and leave out anharmonicity and thermal expansion.", "An instability between the calculated wavevectors could be missed, as could a weak one to a uniform strain.", "The Debye temperature is that of a Debye spectrum with the same mean frequency, and can lie far from the usual one, which rests on the sound waves.", "The dispersion's lines are in the reciprocal axes of the conventional cell, and run from Γ up to the wave that doubles the primitive cell. A point with * is interpolated, which is least sure for the lowest branches, and can make a real mode imaginary. At ζ = 0 the longitudinal modes have their shift for that direction.", "The remaining notes are on the crystal's structure and ground state.", "r²SCAN binds monovalent Cu in oxides too weakly against divalent Cu and the metal, by about 0.1 eV for each Cu atom in our test against measurement. So it makes Cu₂O unstable against CuO and Cu, though the real one is stable.", "r²SCAN puts Cu's and Ag's filled d levels too high, so such a compound's gap is typically 0.8 to 1.5 eV too narrow, and can close."], "values": {"has_imaginary_modes": false, "highest_frequency_cm-1": 742, "optical_frequencies_at_gamma_cm-1": [44, 44, 104, 104, 127, 127, 201, 241, 311, 311, 312, 351, 351, 381, 381, 399, 399, 617, 689, 693, 740], "frequencies_at_zone_boundary_cm-1": {"A": [26, 26, 29, 29, 109, 116, 116, 119, 119, 123, 287, 306, 310, 310, 356, 356, 376, 376, 400, 400, 681, 698, 730, 742], "M": [57, 78, 91, 97, 104, 136, 148, 167, 195, 213, 290, 294, 322, 382, 416, 417, 448, 459, 488, 507, 604, 633, 640, 673], "L": [59, 71, 89, 100, 110, 133, 147, 167, 198, 210, 293, 301, 315, 376, 416, 422, 446, 457, 491, 508, 610, 614, 656, 668]}, "dispersion_cm-1": {"(ζ, 0, 0)": {"ζ = 0": [0, 0, 0, 44, 44, 104, 104, 127, 129, 201, 241, 311, 312, 340, 351, 351, 381, 381, 399, 503, 617, 689, 693, 740], "ζ = 1/8*": [31, 42, 68, 74, 96, 105, 106, 129, 145, 196, 244, 296, 306, 362, 362, 380, 398, 405, 409, 507, 616, 652, 685, 728], "ζ = 1/4": [65, 74, 85, 92, 95, 114, 139, 164, 176, 212, 256, 270, 297, 375, 389, 393, 428, 442, 457, 512, 604, 625, 665, 708], "ζ = 3/8*": [64, 83, 88, 97, 98, 130, 153, 158, 191, 228, 271, 292, 301, 380, 409, 410, 443, 463, 478, 511, 598, 632, 644, 686], "ζ = 1/2": [57, 78, 91, 97, 104, 136, 148, 167, 195, 213, 290, 294, 322, 382, 416, 417, 448, 459, 488, 507, 604, 633, 640, 673]}, "(ζ, ζ, 0)": {"ζ = 0": [0, 0, 0, 44, 44, 104, 104, 127, 129, 201, 241, 311, 312, 340, 351, 351, 381, 381, 399, 503, 617, 689, 693, 740], "ζ = 1/6*": [67, 83, 88, 89, 102, 132, 147, 172, 180, 218, 253, 266, 317, 371, 404, 408, 409, 461, 466, 513, 598, 626, 658, 701], "ζ = 1/4": [60, 83, 87, 97, 104, 143, 174, 185, 203, 233, 257, 288, 343, 389, 410, 432, 435, 476, 479, 509, 601, 634, 638, 675], "ζ = 1/3*": [57, 83, 83, 92, 107, 140, 182, 182, 241, 241, 268, 268, 365, 398, 398, 453, 453, 463, 483, 506, 616, 616, 654, 654], "ζ = 1/2": [57, 78, 91, 97, 104, 136, 148, 167, 195, 213, 290, 294, 322, 382, 416, 417, 448, 459, 488, 507, 604, 633, 640, 673]}, "(0, 0, ζ)": {"ζ = 0": [0, 0, 0, 44, 44, 104, 104, 127, 127, 201, 241, 311, 311, 323, 351, 351, 381, 381, 399, 399, 684, 693, 734, 740], "ζ = 1/8*": [7, 7, 30, 43, 43, 106, 106, 127, 127, 190, 250, 311, 311, 322, 351, 351, 380, 380, 399, 399, 683, 694, 733, 740], "ζ = 1/4*": [14, 14, 39, 39, 59, 109, 109, 125, 125, 169, 266, 310, 310, 317, 353, 353, 378, 378, 399, 399, 682, 696, 732, 741], "ζ = 3/8*": [21, 21, 34, 34, 87, 113, 113, 121, 121, 144, 280, 310, 310, 311, 355, 355, 376, 376, 400, 400, 681, 697, 731, 742], "ζ = 1/2": [26, 26, 29, 29, 109, 116, 116, 119, 119, 123, 287, 306, 310, 310, 356, 356, 376, 376, 400, 400, 681, 698, 730, 742]}}, "density_of_states": {"bin_width_cm-1": 40, "percent_of_modes": [0, 8, 14, 8, 7, 4, 5, 6, 2, 7, 9, 7, 6, 0, 1, 7, 6, 3, 0]}, "mean_frequency_cm-1": 323, "mean_frequency_by_element_cm-1": {"Cu": 160, "In": 189, "Ga": 205, "O": 469}, "debye_temperature_of_the_mean_frequency_K": 620, "widest_gap_cm-1": 83, "branch_groups": [{"branches": 20, "range_cm-1": [0, 513], "kinetic_energy_percent": {"O": 42, "Cu": 28, "Ga": 15, "In": 15}}, {"branches": 4, "range_cm-1": [596, 742], "kinetic_energy_percent": {"O": 91}}], "zero_point_energy_meV_per_atom": 60.2, "vibrational_free_energy_meV_per_atom": {"50 K": 60, "100 K": 57, "200 K": 46, "298 K": 26, "600 K": -72, "1000 K": -257}, "vibrational_entropy_J_per_K_mol_atoms": {"50 K": 2.2, "100 K": 6.9, "200 K": 15.7, "298 K": 22.9, "600 K": 38.1, "1000 K": 50.4}, "isochoric_heat_capacity_J_per_K_mol_atoms": {"50 K": 4.4, "100 K": 9.3, "200 K": 16.1, "298 K": 19.7, "600 K": 23.4, "1000 K": 24.3}, "isochoric_specific_heat_at_298_K_J_per_g_K": 0.42, "mean_on_site_force_constant_N_per_m": {"Cu": 169, "In": 330, "Ga": 205, "O": 227}, "rms_displacement_along_one_axis_at_298_K_Å": {"Cu": 0.111, "In": 0.073, "Ga": 0.073, "O": 0.078}, "rms_displacement_along_one_axis_at_0_K_Å": {"Cu": 0.05, "In": 0.033, "Ga": 0.038, "O": 0.052}, "rms_displacement_by_axis_at_298_K_Å": {"Cu": {"c": 0.064, "perpendicular to c": 0.128}, "In": {"c": 0.09, "perpendicular to c": 0.063}, "Ga": {"c": 0.077, "perpendicular to c": 0.07}, "O": {"c": 0.069, "perpendicular to c": 0.082}}}, "structure": {"cell": {"a": 3.132, "c": 11.548}, "sites": [["Cu", "2d", "1/3", "2/3", 0.2584], ["In", "1a", 0, 0, 0], ["Ga", "1b", 0, 0, 0.5], ["O", "2d", "1/3", "2/3", 0.0992], ["O", "2d", "1/3", "2/3", 0.4177]], "relaxed_in": "r²SCAN", "starting_structure": "a calculated one from the Open Quantum Materials Database"}, "ground_state": {"method": "r²SCAN", "program": "our DFT code", "energy_above_hull_meV_per_atom": 66, "magnetic_order": "none"}, "repeats": [{"of": "harmonic phonons", "report": ["Harmonic phonons in VASP with r²SCAN: not settled, since its runs at q = (1/4, 0, 1/2) didn't finish. Here q is in the reciprocal axes of the conventional cell.", "At each wavevector that has a result, the lowest mode in VASP, with our DFT code's in brackets, is 26 (26) cm⁻¹ at A, 44 (44) cm⁻¹ at Γ, 55 (57) cm⁻¹ at M, 57 (59) cm⁻¹ at L, 58 (60) cm⁻¹ at q = (1/4, 1/4, 0), 59 (60) cm⁻¹ at q = (1/4, 1/4, 1/2) and 64 (65) cm⁻¹ at q = (1/4, 0, 0). With the corrections from those waves alone, the following confirms nothing. The sums over the zone give a mean frequency of 324 cm⁻¹, a zero-point energy of 60.3 meV per atom, and at 298 K an entropy of 22.9 and a heat capacity of 19.7 J/(K·mol of atoms). The lowest gap in the spectrum runs from 513 to 598 cm⁻¹."], "run_times": {"this_calculation": ["Our DFT code, r²SCAN single point, 61 runs: from 10 s (8 atoms, 768 k-points) to 3.2 min (32 atoms, 192 k-points) on 16 vCPUs, summing to 64 min.", "phonopy, phonon spectrum and thermal properties from given force constants (8 atoms): 3 s on 4 vCPUs (AMD EPYC)."]}}], "notes_on_the_results": {"notes": ["The optical frequencies at Γ are without the shift of the longitudinal modes, which takes none above the highest.", "The zone's boundary is listed only where a wave doubles the cell. The softest mode there has 64% of its kinetic energy on In, 19% on Cu and 17% on O, and moves the atoms mostly perpendicular to c."]}, "run_times": {"this_property": ["Our DFT code, r²SCAN single point (8 atoms, 768 k-points): 18 s on 4 vCPUs (AMD EPYC).", "Our DFT code, r²SCAN single point, 61 runs: from 13 s (8 atoms, 768 k-points) to 1.9 min (32 atoms, 192 k-points) on 16 vCPUs, summing to 55 min.", "Our DFT code, r²SCAN DFPT permittivity and Born charges with their ground state (8 atoms, 225 k-points, further k-points of its own for the field's response): 24 s on 16 vCPUs (Intel Xeon).", "phonopy, phonon spectrum and thermal properties from given force constants (8 atoms): 3 s on 4 vCPUs (Intel Xeon).", "phonopy, phonon density of states from given force constants (8 atoms): 3 s on 4 vCPUs (Intel Xeon).", "phonopy, phonon dispersion from given force constants (8 atoms): 2 s on 4 vCPUs (Intel Xeon).", "Together these used 15 vCPU-hours."]}}